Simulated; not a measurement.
{"formula": "SrIn2As2", "space_group": "P6_3/mmc", "property": "the elastic constants, and the bulk, shear and Young's moduli", "method": {"name": "small strains, starting from the crystal as relaxed in r²SCAN+rVV10", "program": "our DFT code", "run_in": "r²SCAN+rVV10", "as_run": ["Our DFT code strained the relaxed crystal, in r²SCAN+rVV10."], "in_general": "The cell is strained slightly along each independent direction, its atoms are relaxed, and the elastic constants are read from the stresses, in the ground state's own method and magnetic order. The moduli are Hill's means for a dense polycrystal at 0 K. They say how a perfect crystal gives at first, and nothing of when it yields or breaks. Our DFT code, VASP or ABINIT gives the forces and stresses, and our own scripts fit the constants to them. Outside our DFT code they also relax the atoms, and they correct VASP's stress for its cutoff."}, "notes": ["Our DFT code strained the relaxed crystal, in r²SCAN+rVV10."], "caution": "Some of these results are doubtful; see the notes after them.", "structure": {"cell": {"a": 4.229, "c": 18.13}, "sites": [["Sr", "2a", 0, 0, 0], ["In", "4f", "1/3", "2/3", 0.1733], ["As", "4f", "1/3", "2/3", 0.6087]], "relaxed_in": "r²SCAN+rVV10", "starting_structure": "a calculated one from the Materials Project"}, "values": {"bulk_modulus_in_GPa": 53, "shear_modulus_in_GPa": 33, "Young's_modulus_in_GPa": 82}, "notes_on_the_results": {"notes": ["Elastic constants in GPa (atoms relaxed under strains of about 2%, x along a and y in the plane of a and b): C₁₁ = 99.1, C₁₂ = 29.0, C₁₃ = 29.7, C₃₃ = 97.7, C₄₄ = 31.0.", "A polycrystal, by Hill's mean: bulk modulus 52.5 GPa, shear modulus 33.2 GPa, Young's modulus 82.2 GPa, Poisson's ratio 0.24.", "A strain moves atoms by up to 0.07 Å, so a constant may depend on the strain's size."]}, "run_times": {"this_calculation": ["Our DFT code, r²SCAN+rVV10 relaxation in a fixed cell for the elastic constants, 3 runs (10 atoms, 1,024 k-points): from 12 s (5 steps) to 30 s (4 steps) on one H100 GPU, summing to 54 s.", "Our DFT code, r²SCAN+rVV10 relaxation in a fixed cell for the elastic constants (10 atoms, 1,024 k-points, 4 steps): 87 s on 16 vCPUs (AMD EPYC).", "Our DFT code, r²SCAN+rVV10 relaxation in a fixed cell for the elastic constants (10 atoms, 1,024 k-points, 3 steps): 81 s on 4 vCPUs (Intel Xeon 6975P-C).", "Our DFT code, r²SCAN+rVV10 single point for the elastic constants (10 atoms, 1,024 k-points): 67 s on 4 vCPUs (Intel Xeon Platinum 8488C).", "Together these used 33 vCPU-minutes and 54 s of an H100."]}}